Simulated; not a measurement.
{"formula": "WFe4Ru", "space_group": "F-43m", "property": "Mössbauer parameters", "of": {"nucleus": "99Ru"}, "method": {"name": "r²SCAN", "program": "dft", "known_error": "In our tests its isomer shifts missed 11 measured ones by 0.06 mm/s on average, of a range of 1.9."}, "notes": ["The parameters are for atoms at rest. Velocities are for the γ ray of 89.4 keV.", "The hyperfine field rests on the calculated magnetic order, leaves out its orbital and dipolar parts, which can be as large, and isn't given as a value. In our tests on two oxides, with parallel spins, it was 0.9 and 2.9 times the measured one.", "The isomer shift is against Ru metal, from the density at the nucleus by a straight line that is fitted to the measured shifts of 11 sites. Four of those are complex ions, which we calculated in salts of our own choice.", "The values leave out spin–orbit coupling.", "The remaining notes are on the crystal's structure and ground state.", "r²SCAN puts the magnetic metals Cr, Fe and Co too low in energy beside many of their compounds, so one that has been made can seem unstable, most of all where that element is among its competing phases.", "The magnetic orders were compared without spin–orbit coupling, which is strong on Ru, and can change which is lowest.", "r²SCAN can give a metal moments that are too large, or that the real one lacks, and can choose the wrong order."], "values": {"sites": {"Ru": {"isomer_shift_mm_per_s": -0.17, "quadrupole_coupling_mm_per_s": 0, "contact_hyperfine_field_T": null}}}, "structure": {"cell": {"a": 6.696}, "sites": [["W", "4a", 0, 0, 0], ["Fe", "16e", 0.625, 0.625, 0.625], ["Ru", "4c", 0.25, 0.25, 0.25]], "relaxed_in": "r²SCAN", "starting_structure": "a calculated one from the Alexandria database"}, "ground_state": {"method": "r²SCAN", "program": "dft", "energy_above_hull_meV_per_atom": 144, "magnetic_order": "ferrimagnetic"}, "notes_on_the_results": {"notes": ["At Ru the calculation gives a contact hyperfine field of −31.8 T, counted as positive along the crystal's net spin moment.", "By Löwdin's projections, Ru's d orbitals hold 7.37 electrons. These counts move charge from anions to cations, so they compare only between sites with like neighbours, and to about 0.03 electron."]}, "run_times": {"this_property": ["r²SCAN single point with electric field gradients, 2 runs (6 atoms, spin-polarised): 73 s (14×14×14 k-mesh) and 1.8 min (17×17×17 k-mesh) on 4 vCPUs (AMD EPYC).", "r²SCAN single point (6 atoms, 11×11×11 k-mesh, spin-polarised): 52 s on 4 vCPUs (AMD EPYC).", "Together these used 16 vCPU-minutes."]}}